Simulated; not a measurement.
{"material": "NbIr₃ on SiGe(001)", "family": "metallic compounds on silicon and germanium", "design": {"semiconductor": "SiGe", "face": "(001)", "contact": "NbIr3"}, "name": "NbIr₃ on SiGe(001)", "semiconductor": "SiGe", "semiconductor_face": "(001)", "contact": "NbIr3", "contact_structure": "relaxed from COD 1538111", "contact_space_group": "Pm-3m", "spin": "none, so any magnetic order is left out", "terminating_element": null, "segregated_element": null, "method": "Periodic cells of alternating semiconductor and contact, each with two interfaces and its own orientation of the contact, which takes the strain. The learned potential PET-MAD chose each cell's endings and arrangement. Our DFT code then relaxed all but the semiconductor's middle in r²SCAN (PAW, 480 eV). A barrier joins r²SCAN's Fermi level to the bulk's HSE06 band edges through the electrostatic potential in that middle, with spin–orbit coupling in the valence edge. It and the interface energy are means of the cell's two interfaces. The interface energy is against the bulk semiconductor and the strained contact, whose strain energy is the learned potential's, at the chemical potentials given, which are in the middle of any range that is left free, and against the pure element for any added atoms. That with no reservoir has each cell at the potentials that favour it least, of those that the two crystals allow. A relaxation has settled once its forces are under 0.12 eV/Å and the next step promises under 0.03 eV, or once they are under 0.35 eV/Å and two steps have gained under 0.03 eV.", "check_against_measurements": {"summary": "This method failed its comparison with measurements on such contacts. Against published barriers of 12 compound contacts on Si and Ge, half of them sputtered nitrides and most with one reading, it was 0.30 eV off (root mean square). The difference between two contacts was 0.36 eV off, which is worse than the 0.26 eV of predicting none, and had the right sign in only 7 of 18 pairs that differ by 0.2 eV or more. Three of the nitrides, including the worst miss, had an amorphous layer at the interface, which the calculation lacks, but it fails without them too. SiGe and interface energies are unchecked. So these values are this method's, and aren't known to be a real contact's.", "properties": {}}, "notes": ["every interface is clean and at 0 K; the search lets the outer 3 to 4 Å of each crystal mix, which for a reactive metal can take up most or all of the contact, as that may be only 11 Å thick", "the search is short and can miss the lowest arrangement, and the barriers have no image lowering or band bending", "the k-mesh is shifted to leave out the zone's centre, so states at a band's very edge aren't sampled; a negative barrier means that the Fermi level lies in the band, and its size is rough", "VASP supplied the band edges' small steps from the k-mesh to the true extrema, and the spin–orbit shift", "SiGe is an ordered crystal, which stands for the alloy with equal parts"], "electron_barrier_eV": 0.65, "hole_barrier_eV": 0.39, "hse06_band_gap_eV": 1.03, "interface_energy_J_per_m2": 0.26, "interface_energy_with_no_reservoir_J_per_m2": 0.74, "values_are": "means over the cells", "cells_without_a_result": 0, "barrier_standard_error_eV": 0.1, "barrier_standard_error_is": "from the 0.14 eV by which such a contact's cells usually scatter", "chemical_potentials_against_the_elements_eV": {"Si": 0.01, "Ge": 0.01, "Nb": -1.37, "Ir": -0.45}, "cells": [{"contact_face": "(100)", "contact_strains_percent": [0.5, 0.5], "area_angstrom2": 61.5, "formula": "Ge32Ir44Nb12Si36", "electron_barrier_eV": 0.57, "hole_barrier_eV": 0.47, "interface_energy_J_per_m2": 0.18, "k_mesh": [4, 4, 1], "largest_force_eV_per_angstrom": 0.082, "relaxation_settled": true, "thickest_mixed_layer_angstrom": 0.0, "contact_atoms": 56, "contact_atoms_over_3.6_angstrom_from_the_semiconductors": 32, "structure_from_the_learned_potential": {"lattice_angstrom": [[7.841, 0.0, 0.0], [0.0, 7.841, 0.0], [-0.003, -0.003, 36.645]], "species": ["Ir", "Ir", "Ir", "Ir", "Nb", "Nb", "Nb", "Nb", "Ir", "Ir", "Ir", "Ir", "Ir", "Ir", "Ir", "Ir", "Si", "Si", "Si", "Si", "Ge", "Ge", "Ge", "Ge", "Si", "Si", "Si", "Si", "Ge", "Ge", "Ge", "Ge", "Si", "Si", "Si", "Si", "Ge", "Ge", "Ge", "Ge", "Si", "Si", "Si", "Si", "Ge", "Ge", "Ge", "Ge", "Si", "Si", "Si", "Si", "Ge", "Ge", "Ge", "Ge", "Si", "Si", "Si", "Si", "Ge", "Ge", "Ge", "Ge", "Si", "Si", "Si", "Si", "Ge", "Ge", "Ge", "Ge", "Si", "Si", "Si", "Si", "Ge", "Ge", "Ge", "Ge", "Si", "Si", "Si", "Si", "Ir", "Ir", "Ir", "Ir", "Ir", "Ir", "Ir", "Ir", "Nb", "Nb", "Nb", "Nb", "Ir", "Ir", "Ir", "Ir", "Ir", "Ir", "Ir", "Ir", "Ir", "Ir", "Ir", "Ir", "Nb", "Nb", "Nb", "Nb", "Ir", "Ir", "Ir", "Ir", "Ir", "Ir", "Ir", "Ir", "Ir", "Ir", "Ir", "Ir"], "cartesian_positions_angstrom": [[7.837, 3.924, -15.16], [3.916, 7.844, -15.16], [7.837, 7.844, -15.16], [3.916, 3.924, -15.16], [1.955, 1.968, -15.081], [5.875, 5.888, -15.081], [5.875, 1.968, -15.081], [1.955, 5.888, -15.081], [1.956, 7.846, -13.225], [5.877, 7.846, -13.225], [5.877, 3.926, -13.225], [1.956, 3.926, -13.225], [3.917, 1.963, -13.194], [7.837, 5.884, -13.194], [7.837, 1.963, -13.194], [3.917, 5.884, -13.194], [7.835, 7.845, -11.83], [7.835, 3.924, -11.83], [3.915, 7.845, -11.83], [3.915, 3.924, -11.83], [7.843, 1.962, -10.389], [7.843, 5.883, -10.389], [3.922, 1.962, -10.389], [3.922, 5.883, -10.389], [1.962, 5.887, -9.035], [1.962, 1.966, -9.034], [5.883, 1.966, -9.035], [5.883, 5.887, -9.035], [1.961, 3.925, -7.637], [5.882, 3.926, -7.639], [5.882, 7.846, -7.638], [1.961, 7.846, -7.637], [3.922, 3.922, -6.244], [3.922, 0.002, -6.244], [-0.001, 3.922, -6.244], [-0.001, 0.002, -6.244], [3.921, 5.881, -4.852], [3.921, 1.96, -4.852], [0.0, 5.881, -4.852], [0.0, 1.96, -4.852], [5.881, 1.96, -3.465], [5.881, 5.881, -3.465], [1.96, 1.96, -3.465], [1.96, 5.881, -3.465], [5.881, 3.921, -2.079], [5.881, 0.0, -2.079], [1.96, 3.921, -2.079], [1.96, 0.0, -2.079], [0.0, 0.0, -0.693], [0.0, 3.921, -0.693], [3.921, 0.0, -0.693], [3.921, 3.921, -0.693], [0.0, 1.96, 0.693], [0.0, 5.881, 0.693], [3.921, 1.96, 0.693], [3.921, 5.881, 0.693], [1.96, 5.881, 2.079], [1.96, 1.96, 2.079], [5.881, 5.881, 2.079], [5.881, 1.96, 2.079], [1.96, 0.0, 3.465], [1.96, 3.921, 3.465], [5.881, 0.0, 3.465], [5.881, 3.921, 3.465], [3.921, 3.921, 4.852], [3.921, 0.0, 4.852], [7.841, 3.921, 4.852], [7.841, 0.0, 4.852], [3.921, 5.88, 6.247], [3.921, 1.959, 6.247], [7.842, 5.88, 6.247], [7.842, 1.959, 6.247], [1.961, 5.874, 7.642], [5.881, 1.954, 7.642], [5.881, 5.874, 7.642], [1.961, 1.954, 7.642], [1.962, 7.833, 8.997], [5.883, 7.833, 8.997], [1.962, 3.912, 8.997], [5.883, 3.912, 8.997], [7.838, -0.0, 10.434], [3.918, 7.841, 10.434], [7.838, 3.92, 10.434], [3.918, 3.92, 10.434], [5.878, 3.918, 11.796], [5.878, 7.839, 11.796], [1.957, 7.839, 11.796], [1.957, 3.918, 11.796], [3.916, 1.959, 11.827], [7.837, 1.959, 11.827], [7.837, 5.879, 11.827], [3.916, 5.879, 11.827], [1.954, 5.881, 13.685], [5.875, 1.96, 13.685], [5.875, 5.881, 13.685], [1.954, 1.96, 13.685], [3.916, 7.839, 13.768], [3.916, 3.918, 13.768], [7.836, 3.918, 13.768], [7.836, 7.839, 13.768], [1.955, 3.919, 15.682], [1.955, 7.84, 15.682], [5.876, 3.919, 15.682], [5.876, 7.84, 15.682], [3.915, 1.96, 15.691], [3.915, 5.881, 15.691], [7.836, 1.96, 15.691], [7.836, 5.881, 15.691], [1.954, 1.962, 17.624], [1.954, 5.883, 17.624], [5.875, 1.962, 17.624], [5.875, 5.883, 17.624], [3.914, 3.92, 17.627], [3.914, 7.84, 17.627], [7.834, 3.92, 17.627], [7.834, 7.84, 17.627], [1.955, 3.921, 19.56], [1.955, 7.842, 19.56], [5.875, 3.921, 19.56], [5.875, 7.842, 19.56], [3.914, 1.962, 19.567], [3.914, 5.882, 19.567], [7.835, 1.962, 19.567], [7.835, 5.882, 19.567]]}, "structure_relaxed_in_r2scan": {"lattice_angstrom": [[7.841, 0.0, 0.0], [0.0, 7.841, 0.0], [-0.0, -0.004, 36.589]], "species": ["Ir", "Ir", "Ir", "Ir", "Nb", "Nb", "Nb", "Nb", "Ir", "Ir", "Ir", "Ir", "Ir", "Ir", "Ir", "Ir", "Si", "Si", "Si", "Si", "Ge", "Ge", "Ge", "Ge", "Si", "Si", "Si", "Si", "Ge", "Ge", "Ge", "Ge", "Si", "Si", "Si", "Si", "Ge", "Ge", "Ge", "Ge", "Si", "Si", "Si", "Si", "Ge", "Ge", "Ge", "Ge", "Si", "Si", "Si", "Si", "Ge", "Ge", "Ge", "Ge", "Si", "Si", "Si", "Si", "Ge", "Ge", "Ge", "Ge", "Si", "Si", "Si", "Si", "Ge", "Ge", "Ge", "Ge", "Si", "Si", "Si", "Si", "Ge", "Ge", "Ge", "Ge", "Si", "Si", "Si", "Si", "Ir", "Ir", "Ir", "Ir", "Ir", "Ir", "Ir", "Ir", "Nb", "Nb", "Nb", "Nb", "Ir", "Ir", "Ir", "Ir", "Ir", "Ir", "Ir", "Ir", "Ir", "Ir", "Ir", "Ir", "Nb", "Nb", "Nb", "Nb", "Ir", "Ir", "Ir", "Ir", "Ir", "Ir", "Ir", "Ir", "Ir", "Ir", "Ir", "Ir"], "cartesian_positions_angstrom": [[7.838, 3.925, -15.145], [3.918, 7.845, -15.145], [7.838, 7.845, -15.145], [3.918, 3.925, -15.145], [1.958, 1.963, -15.02], [5.879, 5.884, -15.02], [5.879, 1.963, -15.02], [1.958, 5.884, -15.02], [1.957, 7.845, -13.22], [5.878, 7.845, -13.22], [5.878, 3.924, -13.22], [1.957, 3.924, -13.22], [3.918, 1.965, -13.185], [7.838, 5.886, -13.185], [7.838, 1.965, -13.185], [3.918, 5.886, -13.185], [7.838, 7.846, -11.809], [7.838, 3.925, -11.809], [3.917, 7.846, -11.809], [3.917, 3.925, -11.809], [7.84, 1.964, -10.399], [7.84, 5.884, -10.399], [3.919, 1.964, -10.399], [3.919, 5.884, -10.399], [1.959, 5.883, -9.043], [1.959, 1.962, -9.043], [5.88, 1.962, -9.044], [5.88, 5.883, -9.044], [1.96, 3.923, -7.648], [5.88, 3.923, -7.651], [5.88, 7.843, -7.651], [1.96, 7.843, -7.648], [3.921, 3.921, -6.251], [3.921, 0.0, -6.251], [-0.002, 3.921, -6.251], [-0.002, 0.0, -6.251], [3.921, 5.881, -4.852], [3.921, 1.96, -4.852], [0.0, 5.881, -4.852], [0.0, 1.96, -4.852], [5.881, 1.96, -3.465], [5.881, 5.881, -3.465], [1.96, 1.96, -3.465], [1.96, 5.881, -3.465], [5.881, 3.921, -2.079], [5.881, 0.0, -2.079], [1.96, 3.921, -2.079], [1.96, 0.0, -2.079], [0.0, 0.0, -0.693], [0.0, 3.921, -0.693], [3.921, 0.0, -0.693], [3.921, 3.921, -0.693], [0.0, 1.96, 0.693], [0.0, 5.881, 0.693], [3.921, 1.96, 0.693], [3.921, 5.881, 0.693], [1.96, 5.881, 2.079], [1.96, 1.96, 2.079], [5.881, 5.881, 2.079], [5.881, 1.96, 2.079], [1.96, 0.0, 3.465], [1.96, 3.921, 3.465], [5.881, 0.0, 3.465], [5.881, 3.921, 3.465], [3.921, 3.921, 4.852], [3.921, 0.0, 4.852], [7.841, 3.921, 4.852], [7.841, 0.0, 4.852], [3.918, 5.881, 6.254], [3.918, 1.96, 6.254], [7.839, 5.881, 6.254], [7.839, 1.96, 6.254], [1.958, 5.88, 7.651], [5.878, 1.96, 7.651], [5.878, 5.88, 7.651], [1.958, 1.96, 7.651], [1.959, 7.841, 9.009], [5.88, 7.841, 9.009], [1.959, 3.92, 9.009], [5.88, 3.92, 9.009], [7.838, -0.0, 10.422], [3.918, 7.841, 10.422], [7.838, 3.92, 10.422], [3.918, 3.92, 10.422], [5.878, 3.92, 11.8], [5.878, 7.841, 11.8], [1.957, 7.841, 11.8], [1.957, 3.92, 11.8], [3.918, 1.96, 11.836], [7.838, 1.96, 11.836], [7.838, 5.88, 11.836], [3.918, 5.88, 11.836], [1.958, 5.881, 13.638], [5.878, 1.96, 13.638], [5.878, 5.881, 13.638], [1.958, 1.96, 13.638], [3.917, 7.842, 13.76], [3.917, 3.921, 13.76], [7.838, 3.921, 13.76], [7.838, 7.842, 13.76], [1.957, 3.921, 15.683], [1.957, 7.841, 15.683], [5.878, 3.921, 15.683], [5.878, 7.841, 15.683], [3.917, 1.96, 15.669], [3.917, 5.881, 15.669], [7.838, 1.96, 15.669], [7.838, 5.881, 15.669], [1.957, 1.961, 17.604], [1.957, 5.881, 17.604], [5.878, 1.961, 17.604], [5.877, 5.881, 17.604], [3.917, 3.92, 17.603], [3.917, 7.841, 17.603], [7.838, 3.92, 17.603], [7.838, 7.841, 17.603], [1.957, 3.92, 19.539], [1.957, 7.841, 19.539], [5.877, 3.92, 19.539], [5.877, 7.841, 19.539], [3.917, 1.96, 19.524], [3.917, 5.881, 19.524], [7.838, 1.96, 19.524], [7.838, 5.881, 19.524]]}}, {"contact_face": "(100)", "contact_strains_percent": [0.5, 0.5], "area_angstrom2": 76.9, "formula": "Ge46Ir55Nb15Si45", "electron_barrier_eV": 0.73, "hole_barrier_eV": 0.31, "interface_energy_J_per_m2": 0.35, "rough_electron_barriers_at_the_semiconductors_upper_and_lower_faces_from_the_field_in_its_middle_eV": [0.79, 0.67], "k_mesh": [4, 4, 1], "largest_force_eV_per_angstrom": 0.112, "relaxation_settled": true, "thickest_mixed_layer_angstrom": 0.0, "contact_atoms": 70, "contact_atoms_over_3.6_angstrom_from_the_semiconductors": 37, "structure_from_the_learned_potential": {"lattice_angstrom": [[3.921, 7.841, 0.0], [-7.841, 3.921, 0.0], [0.196, -0.088, 38.481]], "species": ["Ir", "Ir", "Ir", "Nb", "Ir", "Nb", "Ir", "Nb", "Nb", "Nb", "Ir", "Ir", "Ir", "Ir", "Ir", "Ir", "Ir", "Ir", "Ir", "Ir", "Si", "Si", "Si", "Si", "Si", "Ge", "Ge", "Ge", "Ge", "Ge", "Ge", "Ge", "Ge", "Si", "Si", "Si", "Si", "Si", "Ge", "Ge", "Ge", "Ge", "Ge", "Si", "Si", "Si", "Si", "Si", "Ge", "Ge", "Ge", "Ge", "Ge", "Si", "Si", "Si", "Si", "Si", "Ge", "Ge", "Ge", "Ge", "Ge", "Si", "Si", "Si", "Si", "Si", "Ge", "Ge", "Ge", "Ge", "Ge", "Si", "Si", "Si", "Si", "Si", "Ge", "Ge", "Ge", "Ge", "Ge", "Si", "Si", "Si", "Si", "Si", "Ge", "Ge", "Ge", "Ge", "Ge", "Si", "Si", "Si", "Si", "Si", "Ge", "Ge", "Ge", "Ge", "Ge", "Ge", "Ge", "Ge", "Si", "Si", "Si", "Si", "Si", "Ir", "Ir", "Ir", "Ir", "Ir", "Ir", "Ir", "Ir", "Ir", "Ir", "Nb", "Nb", "Nb", "Nb", "Nb", "Ir", "Ir", "Ir", "Ir", "Ir", "Ir", "Ir", "Ir", "Ir", "Ir", "Ir", "Ir", "Ir", "Ir", "Ir", "Nb", "Nb", "Nb", "Nb", "Nb", "Ir", "Ir", "Ir", "Ir", "Ir", "Ir", "Ir", "Ir", "Ir", "Ir", "Ir", "Ir", "Ir", "Ir", "Ir"], "cartesian_positions_angstrom": [[-5.133, 8.536, -16.057], [-5.87, 3.033, -16.034], [-2.737, 5.338, -16.024], [-2.38, 8.128, -16.041], [0.389, 7.727, -15.967], [-5.518, 5.768, -16.018], [-0.437, 2.26, -15.95], [3.139, 7.353, -15.999], [0.0, 5.003, -15.966], [-3.152, 2.614, -15.972], [-3.934, 6.963, -14.216], [-3.526, 9.681, -14.198], [-4.332, 4.203, -14.123], [-7.077, 4.588, -14.078], [-0.823, 9.264, -14.052], [-1.216, 6.547, -14.05], [1.219, 3.434, -14.022], [1.588, 6.154, -14.004], [-1.617, 3.828, -13.854], [-1.948, 1.001, -13.738], [-4.896, 8.463, -12.665], [-0.237, 2.323, -12.612], [-3.256, 2.615, -12.589], [0.039, 5.002, -12.579], [0.233, 7.66, -12.528], [-5.912, 3.028, -12.516], [-3.019, 5.588, -12.495], [3.357, 7.625, -11.932], [-4.16, 9.512, -10.524], [0.006, 6.152, -10.462], [-0.084, 1.775, -10.338], [-3.849, 2.703, -10.256], [-3.82, 5.226, -10.207], [-2.033, 9.817, -9.221], [-5.89, 5.831, -9.112], [-1.891, 5.883, -8.985], [1.885, 5.891, -9.005], [-1.96, 2.033, -8.928], [-5.945, 3.887, -7.682], [-1.958, 7.902, -7.698], [-5.886, 7.807, -7.676], [1.933, 7.856, -7.613], [-1.865, 3.962, -7.532], [-0.029, 7.851, -6.247], [-3.936, 3.918, -6.273], [-3.914, 7.85, -6.277], [-0.016, 0.001, -6.24], [0.065, 3.912, -6.194], [-3.921, 1.96, -4.852], [-3.921, 5.881, -4.852], [-3.921, 9.802, -4.852], [0.0, 1.96, -4.852], [0.0, 5.881, -4.852], [1.96, 5.881, -3.465], [-1.96, 1.96, -3.465], [-1.96, 5.881, -3.465], [-1.96, 9.802, -3.465], [-5.881, 5.881, -3.465], [1.96, 7.841, -2.079], [-1.96, 3.921, -2.079], [-1.96, 7.841, -2.079], [-5.881, 3.921, -2.079], [1.96, 3.921, -2.079], [-3.921, 7.841, -0.693], [0.0, 0.0, -0.693], [0.0, 3.921, -0.693], [0.0, 7.841, -0.693], [-3.921, 3.921, -0.693], [-3.921, 9.802, 0.693], [0.0, 1.96, 0.693], [0.0, 5.881, 0.693], [-3.921, 1.96, 0.693], [-3.921, 5.881, 0.693], [-1.96, 5.881, 2.079], [-1.96, 9.802, 2.079], [-5.881, 5.881, 2.079], [1.96, 5.881, 2.079], [-1.96, 1.96, 2.079], [-1.96, 7.841, 3.465], [-5.881, 3.921, 3.465], [1.96, 3.921, 3.465], [1.96, 7.841, 3.465], [-1.96, 3.921, 3.465], [0.0, 3.921, 4.852], [0.0, 7.841, 4.852], [-3.921, 3.921, 4.852], [-3.921, 7.841, 4.852], [0.0, 0.0, 4.852], [0.011, 5.863, 6.276], [-3.847, 1.918, 6.231], [-3.987, 5.867, 6.184], [-3.932, 9.852, 6.193], [0.0, 1.971, 6.364], [-1.935, 9.828, 7.516], [-2.045, 5.855, 7.552], [2.008, 5.879, 7.664], [-1.981, 1.976, 7.806], [-5.827, 5.876, 7.772], [-2.601, 7.864, 8.674], [-5.118, 7.886, 8.935], [-5.296, 3.824, 8.944], [-2.764, 4.029, 9.0], [1.936, 7.749, 9.167], [-2.156, 7.944, 11.044], [0.038, 2.352, 11.059], [-2.824, 2.525, 11.123], [3.296, 7.384, 11.223], [0.615, 7.532, 11.274], [-5.682, 3.197, 11.267], [-5.118, 8.263, 11.318], [-2.55, 5.188, 11.34], [-3.36, 9.612, 12.438], [-0.608, 9.22, 12.579], [-0.977, 6.421, 12.684], [-3.754, 6.842, 12.708], [1.767, 6.053, 12.723], [-6.898, 4.542, 12.775], [-1.774, 0.972, 12.785], [-4.135, 4.123, 12.798], [-1.358, 3.698, 12.832], [1.341, 3.32, 12.902], [-2.169, 8.021, 14.64], [3.332, 7.23, 14.687], [-2.966, 2.566, 14.707], [-5.305, 5.689, 14.708], [0.189, 4.908, 14.711], [-5.72, 2.897, 14.666], [0.564, 7.651, 14.674], [-4.865, 8.436, 14.694], [-2.546, 5.304, 14.713], [-0.23, 2.13, 14.751], [-6.872, 4.489, 16.647], [-1.39, 3.722, 16.651], [-3.725, 6.864, 16.646], [1.753, 6.08, 16.638], [-0.612, 9.203, 16.631], [-4.129, 4.104, 16.643], [1.369, 3.332, 16.648], [-0.999, 6.483, 16.642], [-3.338, 9.593, 16.646], [-1.782, 0.96, 16.644], [-5.305, 5.683, 18.584], [0.182, 4.901, 18.584], [-2.166, 8.034, 18.59], [3.317, 7.252, 18.582], [-2.952, 2.544, 18.581], [-5.694, 2.934, 18.591], [-0.208, 2.145, 18.581], [-2.56, 5.289, 18.588], [-4.921, 8.424, 18.591], [0.572, 7.643, 18.587], [-6.884, 4.509, 20.529], [-1.381, 3.715, 20.533], [-3.738, 6.854, 20.52], [1.739, 6.081, 20.527], [-0.584, 9.217, 20.53], [-4.115, 4.105, 20.524], [1.342, 3.329, 20.532], [-0.978, 6.457, 20.532], [-3.351, 9.613, 20.519], [-1.777, 0.981, 20.543]]}, "structure_relaxed_in_r2scan": {"lattice_angstrom": [[3.921, 7.841, 0.0], [-7.841, 3.921, 0.0], [0.218, -0.082, 38.475]], "species": ["Ir", "Ir", "Ir", "Nb", "Ir", "Nb", "Ir", "Nb", "Nb", "Nb", "Ir", "Ir", "Ir", "Ir", "Ir", "Ir", "Ir", "Ir", "Ir", "Ir", "Si", "Si", "Si", "Si", "Si", "Ge", "Ge", "Ge", "Ge", "Ge", "Ge", "Ge", "Ge", "Si", "Si", "Si", "Si", "Si", "Ge", "Ge", "Ge", "Ge", "Ge", "Si", "Si", "Si", "Si", "Si", "Ge", "Ge", "Ge", "Ge", "Ge", "Si", "Si", "Si", "Si", "Si", "Ge", "Ge", "Ge", "Ge", "Ge", "Si", "Si", "Si", "Si", "Si", "Ge", "Ge", "Ge", "Ge", "Ge", "Si", "Si", "Si", "Si", "Si", "Ge", "Ge", "Ge", "Ge", "Ge", "Si", "Si", "Si", "Si", "Si", "Ge", "Ge", "Ge", "Ge", "Ge", "Si", "Si", "Si", "Si", "Si", "Ge", "Ge", "Ge", "Ge", "Ge", "Ge", "Ge", "Ge", "Si", "Si", "Si", "Si", "Si", "Ir", "Ir", "Ir", "Ir", "Ir", "Ir", "Ir", "Ir", "Ir", "Ir", "Nb", "Nb", "Nb", "Nb", "Nb", "Ir", "Ir", "Ir", "Ir", "Ir", "Ir", "Ir", "Ir", "Ir", "Ir", "Ir", "Ir", "Ir", "Ir", "Ir", "Nb", "Nb", "Nb", "Nb", "Nb", "Ir", "Ir", "Ir", "Ir", "Ir", "Ir", "Ir", "Ir", "Ir", "Ir", "Ir", "Ir", "Ir", "Ir", "Ir"], "cartesian_positions_angstrom": [[-5.164, 8.517, -16.072], [-5.884, 3.03, -16.051], [-2.76, 5.341, -16.04], [-2.408, 8.104, -16.006], [0.373, 7.713, -15.988], [-5.537, 5.767, -15.987], [-0.447, 2.257, -15.98], [3.126, 7.36, -15.983], [-0.026, 4.993, -15.978], [-3.173, 2.602, -15.984], [-3.971, 6.946, -14.196], [-3.552, 9.673, -14.229], [-4.348, 4.169, -14.127], [-7.105, 4.571, -14.078], [-0.82, 9.257, -14.065], [-1.23, 6.525, -14.066], [1.177, 3.448, -14.034], [1.559, 6.137, -14.034], [-1.635, 3.817, -13.858], [-1.965, 0.981, -13.674], [-4.901, 8.491, -12.68], [-0.245, 2.332, -12.592], [-3.291, 2.615, -12.568], [0.016, 5.007, -12.571], [0.21, 7.631, -12.526], [-5.956, 2.995, -12.516], [-3.051, 5.569, -12.491], [3.405, 7.71, -11.814], [-4.13, 9.524, -10.531], [0.019, 6.131, -10.464], [-0.057, 1.856, -10.318], [-3.856, 2.705, -10.244], [-3.798, 5.219, -10.176], [-2.02, 9.795, -9.185], [-5.866, 5.848, -9.087], [-1.873, 5.886, -8.962], [1.908, 5.892, -9.003], [-1.961, 2.032, -8.923], [-5.943, 3.891, -7.673], [-1.95, 7.894, -7.668], [-5.878, 7.818, -7.661], [1.938, 7.857, -7.614], [-1.855, 3.954, -7.527], [-0.014, 7.846, -6.238], [-3.928, 3.92, -6.271], [-3.912, 7.85, -6.266], [-0.02, 0.005, -6.235], [0.071, 3.909, -6.187], [-3.921, 1.96, -4.852], [-3.921, 5.881, -4.852], [-3.921, 9.802, -4.852], [0.0, 1.96, -4.852], [0.0, 5.881, -4.852], [1.96, 5.881, -3.465], [-1.96, 1.96, -3.465], [-1.96, 5.881, -3.465], [-1.96, 9.802, -3.465], [-5.881, 5.881, -3.465], [1.96, 7.841, -2.079], [-1.96, 3.921, -2.079], [-1.96, 7.841, -2.079], [-5.881, 3.921, -2.079], [1.96, 3.921, -2.079], [-3.921, 7.841, -0.693], [0.0, 0.0, -0.693], [0.0, 3.921, -0.693], [0.0, 7.841, -0.693], [-3.921, 3.921, -0.693], [-3.921, 9.802, 0.693], [0.0, 1.96, 0.693], [0.0, 5.881, 0.693], [-3.921, 1.96, 0.693], [-3.921, 5.881, 0.693], [-1.96, 5.881, 2.079], [-1.96, 9.802, 2.079], [-5.881, 5.881, 2.079], [1.96, 5.881, 2.079], [-1.96, 1.96, 2.079], [-1.96, 7.841, 3.465], [-5.881, 3.921, 3.465], [1.96, 3.921, 3.465], [1.96, 7.841, 3.465], [-1.96, 3.921, 3.465], [0.0, 3.921, 4.852], [0.0, 7.841, 4.852], [-3.921, 3.921, 4.852], [-3.921, 7.841, 4.852], [0.0, 0.0, 4.852], [0.012, 5.862, 6.271], [-3.856, 1.915, 6.219], [-3.977, 5.872, 6.19], [-3.927, 9.853, 6.197], [0.011, 1.974, 6.345], [-1.931, 9.834, 7.521], [-2.031, 5.857, 7.563], [2.006, 5.889, 7.659], [-1.979, 1.98, 7.762], [-5.821, 5.885, 7.772], [-2.594, 7.869, 8.688], [-5.108, 7.901, 8.933], [-5.279, 3.828, 8.935], [-2.752, 3.998, 8.971], [1.953, 7.77, 9.165], [-2.166, 7.955, 11.055], [0.044, 2.373, 11.019], [-2.762, 2.514, 11.077], [3.283, 7.402, 11.217], [0.623, 7.523, 11.266], [-5.66, 3.224, 11.253], [-5.123, 8.267, 11.312], [-2.554, 5.178, 11.346], [-3.365, 9.629, 12.425], [-0.602, 9.225, 12.564], [-0.992, 6.44, 12.698], [-3.737, 6.857, 12.719], [1.768, 6.061, 12.734], [-6.912, 4.53, 12.775], [-1.779, 0.972, 12.817], [-4.133, 4.124, 12.817], [-1.378, 3.696, 12.86], [1.338, 3.318, 12.879], [-2.165, 8.022, 14.652], [3.328, 7.231, 14.692], [-2.978, 2.579, 14.703], [-5.314, 5.696, 14.676], [0.203, 4.896, 14.685], [-5.723, 2.909, 14.686], [0.559, 7.655, 14.681], [-4.873, 8.445, 14.711], [-2.55, 5.314, 14.726], [-0.222, 2.127, 14.761], [-6.866, 4.49, 16.648], [-1.394, 3.725, 16.634], [-3.728, 6.87, 16.638], [1.751, 6.076, 16.636], [-0.61, 9.207, 16.636], [-4.129, 4.104, 16.648], [1.366, 3.336, 16.648], [-1.0, 6.487, 16.641], [-3.339, 9.6, 16.648], [-1.78, 0.958, 16.638], [-5.307, 5.681, 18.582], [0.183, 4.901, 18.584], [-2.166, 8.034, 18.586], [3.315, 7.25, 18.584], [-2.953, 2.542, 18.58], [-5.698, 2.937, 18.586], [-0.205, 2.151, 18.569], [-2.558, 5.288, 18.579], [-4.917, 8.424, 18.585], [0.575, 7.644, 18.581], [-6.885, 4.505, 20.52], [-1.381, 3.714, 20.517], [-3.733, 6.852, 20.514], [1.737, 6.077, 20.52], [-0.583, 9.216, 20.527], [-4.114, 4.105, 20.526], [1.342, 3.322, 20.514], [-0.983, 6.461, 20.521], [-3.353, 9.612, 20.533], [-1.778, 0.982, 20.529]]}}], "notes_on_the_results": {"notes": ["the search could add or remove atoms at the chemical potentials given, as if from a reservoir, and the interface energy includes what that gained; had the two crystals been their only source, with pure elements left over, the same cells would give 0.74 J/m², or less if those elements reacted in turn"]}, "run_times": ["structure search with the learned potential PET-MAD, 3 runs (124 to 161 atoms): 629 to 772 s each on 16 vCPUs (AMD EPYC, Intel Xeon).", "r²SCAN relaxation in our DFT code, 2 runs (124 to 161 atoms): 211 to 212 s each on 16 vCPUs (AMD EPYC, Intel Xeon).", "r²SCAN single point in our DFT code (124 atoms): 619 s on 16 vCPUs (AMD EPYC).", "r²SCAN single point in our DFT code (161 atoms): 215 s on 60 vCPUs (Intel Xeon)."]}